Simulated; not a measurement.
{"formula": "K6Po2O", "space_group": "P-3m1", "property": "Bader charges", "method": {"name": "r²SCAN+rVV10, with Bader's analysis of the density", "program": "our DFT code", "known_error": "In our tests on over 100 crystals, our DFT code's and VASP's mean charges of an element differed by 0.01 e in the median, and by about 0.3 e at most, in perchlorates, where our DFT code's match a calculation with all the electrons."}, "notes": ["A Bader charge is not an oxidation state: in a salt it's usually smaller, and in an alloy it also counts how the atoms share the space.", "Our own script averages the atoms' charges, and gives any maximum of the density on a bond between two like atoms of a non-metal or metalloid to those atoms.", "The values leave out spin–orbit coupling.", "The remaining notes are on the crystal's structure and ground state.", "Nearly all the compounds of Po from which the hull is built are copies of like elements' compounds, so a missing competing phase is likelier than usual.", "Without spin–orbit coupling, the gap in r²SCAN+rVV10 of a compound of Pb, Bi or Po can be far wider than the real one, as it is in PbTe and Bi₂Te₃.", "With spin–orbit coupling a gap in r²SCAN+rVV10 is usually too narrow, so it needn't be nearer the real one than the gap without."], "structure": {"cell": {"a": 7.6, "c": 6.025}, "sites": [["K", "6i", 0.1686, 0.8314, 0.2208], ["Po", "2d", "1/3", "2/3", 0.729], ["O", "1a", 0, 0, 0]], "relaxed_in": "r²SCAN+rVV10", "starting_structure": "a guess, made by putting other elements into another crystal's structure, with its cell estimated from like compounds, by learned potentials and a fit to DFT's volumes"}, "values": {"mean_charges_e": {"K": 0.75, "Po": -1.5, "O": -1.51}, "mean_basin_volumes_Å3": {"K": 23.7, "Po": 67.4, "O": 22.2}}, "ground_state": {"method": "r²SCAN+rVV10", "program": "our DFT code", "energy_above_hull_meV_per_atom": 0, "magnetic_order": "none"}, "run_times": {"this_property": ["Our DFT code, r²SCAN+rVV10 single point with Bader charges (9 atoms, 150 k-points): 19 s on 4 vCPUs (Intel Xeon)."]}}